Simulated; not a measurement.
{"formula": "SrMgNiZn2", "space_group": "Imm2", "property": "plasma frequency and Fermi velocity", "method": {"name": "r²SCAN", "program": "The DFT code and BoltzTraP2 26.3.1", "known_error": "In our tests on 28 metals, its plasma frequencies missed the measured ones by 13% in the median and were mostly too high, most of all in the magnets Fe and FeSn, at 1.7 and 2.6 times the measured."}, "notes": ["BoltzTraP2 interpolated the bands from 941 irreducible k-points. The sums over the Fermi surface are at 300 K, without spin–orbit coupling. The plasma frequency is Drude's, unscreened. All electrons are taken to have one mean free path λ, which isn't calculated. Correlations that make electrons heavier are left out."], "structure": {"cell": {"a": 4.245, "b": 4.238, "c": 11.28}, "sites": [["Sr", "2a", 0, 0, 0], ["Mg", "2b", 0, 0.5, 0.2393], ["Ni", "2a", 0, 0, 0.6091], ["Zn", "2a", 0, 0, 0.3947], ["Zn", "2b", 0, 0.5, 0.7318]], "relaxed_in": "r²SCAN", "starting_structure": "a calculated one from the Alexandria database"}, "values": {"plasma_frequency_eV": 5.12, "rms_fermi_velocity_1e5_m_per_s": 6.26, "resistivity_times_mean_free_path_1e-16_ohm_m2": 12.9, "lowest_plasma_frequency_eV": 4.65, "highest_plasma_frequency_eV": 5.54, "resistivity_times_mean_free_path_along_best_axis_1e-16_ohm_m2": 10.7, "resistivity_times_mean_free_path_along_worst_axis_1e-16_ohm_m2": 16.6}, "ground_state": {"method": "r²SCAN", "program": "dft", "energy_above_hull_meV_per_atom": 106, "magnetic_order": "none"}, "notes_on_the_results": {"notes": ["The plasma frequency is 5.54 eV along b, 5.14 along a and 4.65 along c, with a root mean square of 5.12. On their own k-mesh, these sums have 0.52 states per eV and atom at the Fermi level.", "The resistivity times λ is 10.7 × 10⁻¹⁶ Ω m² along b, 12.5 along a and 16.6 along c, with a harmonic mean of 12.9."]}, "run_times": {"this_property": ["r²SCAN single point with band energies, 4 runs (5 atoms, 480 k-points): from 38 s (bands at 143 k-points) to 52 s (bands at 320 k-points) on 4 vCPUs (Intel Xeon), summing to 3.0 min.", "r²SCAN single point with band energies (5 atoms, 480 k-points, bands at 941 k-points): 21 s on 16 vCPUs (Intel Xeon).", "BoltzTraP2, band interpolation and Boltzmann transport, 3 runs (5 atoms, 5 bands): from 7 s (143 irreducible k-points) to 10 s (941 irreducible k-points) on 4 vCPUs (AMD EPYC), summing to 25 s.", "Together these used 19 vCPU-minutes."]}}